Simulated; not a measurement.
{"formula": "Cs2PdCl6", "space_group": "Fm-3m", "property": "Bader charges", "method": {"name": "r²SCAN+rVV10, with Bader's analysis of the density", "program": "our DFT code", "known_error": "In our tests on over 100 crystals, our DFT code's and VASP's mean charges of an element differed by 0.01 e in the median, and by about 0.3 e at most, in perchlorates, where our DFT code's match a calculation with all the electrons."}, "notes": ["A Bader charge is not an oxidation state: in a salt it's usually smaller, and in an alloy it also counts how the atoms share the space.", "Our own script averages the atoms' charges, and gives any maximum of the density on a bond between two like atoms of a non-metal or metalloid to those atoms.", "The remaining notes are on the crystal's structure and ground state.", "In our tests on compounds of Rh, Ir, Pd, Pt or Au with oxygen or a halogen, the gap in r²SCAN+rVV10 was typically 30 to 50% narrower than HSE06's, which may itself be too wide."], "structure": {"cell": {"a": 10.115}, "sites": [["Cs", "8c", 0.25, 0.25, 0.25], ["Pd", "4a", 0, 0, 0], ["Cl", "24e", 0.2309, 0, 0]], "relaxed_in": "r²SCAN+rVV10", "starting_structure": "a calculated one from the Materials Project"}, "values": {"mean_charges_e": {"Cs": 0.87, "Pd": 1.04, "Cl": -0.46}, "mean_basin_volumes_Å3": {"Cs": 34.5, "Pd": 12.6, "Cl": 29.2}}, "ground_state": {"method": "r²SCAN+rVV10", "program": "our DFT code", "energy_above_hull_meV_per_atom": 0, "magnetic_order": "none"}, "run_times": {"this_property": ["Our DFT code, r²SCAN+rVV10 single point with Bader charges (9 atoms, 6×6×6 k-mesh): 19 s on 4 vCPUs (Intel Xeon)."]}}